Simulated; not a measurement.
{"formula": "AgAuSe", "space_group": "P2_1", "property": "Mössbauer parameters", "of": {"nucleus": "197Au"}, "method": {"name": "r²SCAN+rVV10", "program": "dft", "known_error": "Those of linear gold(I) were 11 to 38% too small, and those of square-planar gold(III) up to 1.9 mm/s off, most of all where the measured one is near zero."}, "notes": ["Spin–orbit coupling is left out, which can move the gradients at and beside Au. In our tests it moved some heavy elements' by next to nothing, and Bi's in Bi₂Se₃ by over half.", "The remaining notes are on the crystal's structure and ground state.", "r²SCAN+rVV10 puts Cu's and Ag's filled d levels too high, so such a compound's gap is typically 0.6 to 1.1 eV too narrow, and can close."], "structure": {"cell": {"a": 4.4, "b": 5.656, "c": 5.519, "beta": 98.65}, "sites": [["Ag", "2a", 0.0302, 0, 0.4419], ["Au", "2a", 0.0031, 0.8611, 0.9463], ["Se", "2a", 0.3564, 0.653, 0.2759]], "relaxed_in": "r²SCAN+rVV10", "starting_structure": "a calculated one from the Alexandria database"}, "values": {"sites": {"Au": {"isomer_shift_mm_per_s": null, "quadrupole_splitting_mm_per_s": -3.18, "Vzz_1e21_V_per_m2": -28.4, "asymmetry": 0.58, "Vzz_axis": "towards a neighbouring Se"}}}, "ground_state": {"method": "r²SCAN+rVV10", "program": "dft", "energy_above_hull_meV_per_atom": 59, "magnetic_order": "none"}, "notes_on_the_results": {"notes": ["The parameters are for atoms at rest. Velocities are for the γ ray of 77.3 keV. The splitting has the sign of eQVzz, for the ground level's tabulated quadrupole moment Q of +547 mb (Stone, IAEA, INDC(NDS)-0833, 2021).", "At Au the isomer shift comes out as +0.82 mm/s.", "By Löwdin's projections in the DFT code, Au's d orbitals hold 9.72 electrons, and dxy + dx²−y² − (dxz + dyz)/2 − dz² is +0.17, with z along the axis of Vzz. These counts move charge from anions to cations, so they compare only between sites with like neighbours, and to about 0.03 electron. A positive imbalance makes Vzz more positive, but uneven p orbitals, which aren't counted, often outweigh it.", "The isomer shift is against a source in Pt, from the density at the nucleus by a straight line that is fitted to the measured shifts of 12 sites. It misses those by nearly a fifth of their range, so the shift isn't given as a value.", "The remaining notes are on the crystal's structure and ground state.", "Another structure of this formula, one from Alexandria in space group C2/m, lies 37 meV per atom below the crystal."]}, "run_times": {"this_property": ["r²SCAN+rVV10 single point with electric field gradients (6 atoms, 2,860 k-points): 46 s on 16 vCPUs (Intel Xeon).", "r²SCAN+rVV10 single point with electric field gradients on a coarser k-mesh as a check (6 atoms, 1,386 k-points): 2.3 min on 4 vCPUs (Intel Xeon).", "r²SCAN+rVV10 single point (6 atoms, 660 k-points): 21 s on 16 vCPUs (AMD EPYC).", "Together these used 27 vCPU-minutes."]}}